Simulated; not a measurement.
{"formula": "GdPdGe", "space_group": "Pmmn", "property": "magnetic ground state among collinear orders", "method": {"name": "r²SCAN", "program": "dft", "known_error": "On compounds whose moments are Gd's in our tests, it told rightly whether a magnet has a net moment or is an antiferromagnet in 74 of 88, and gave a net moment to 14 of the 68 antiferromagnets. Its competing phases and elements may have used any of our builds. Put on one zero, their energies agreed within 0.13 meV per atom in nine of ten, but about one magnetic run in fifty ended in another state."}, "notes": ["The moments are spins alone, and a site's is that within a sphere whose radius is about 0.4 of its atom's shortest bond.", "A label such as Gd1 counts that element's sites, in the structure's order.", "r²SCAN can choose the wrong magnetic order in a metal."], "caution": "Some of these results are doubtful; see the notes after them.", "values": {"magnetic_order": "antiferromagnetic", "kind_of_order_is_decided_in_this_method": false, "net_moment_μB_per_formula_unit": 0.0, "site_moments_μB": {"Gd1": [7.08, -7.08], "Gd2": [7.1, -7.1], "Gd3": [7.07, -7.07], "Pd2": [0.04, -0.04], "Ge1": [0.04, -0.04]}, "list_of_orders": [{"order": "the ground state's order (spins opposed in none of the Gd1–Gd3 pairs at 3.57 Å, all of the Gd2–Gd3 pairs at 3.62 Å and all of the Gd3–Gd3 pairs at 3.94 Å)", "energy_meV_per_magnetic_atom": -10.2}, {"order": "spins opposed in none of the Gd1–Gd3 pairs at 3.57 Å, all of the Gd2–Gd3 pairs at 3.62 Å and none of the Gd3–Gd3 pairs at 3.94 Å", "energy_meV_per_magnetic_atom": -9.3}, {"order": "spins opposed in none of the Gd1–Gd3 pairs at 3.57 Å, half of the Gd2–Gd3 pairs at 3.62 Å and all of the Gd3–Gd3 pairs at 3.94 Å", "energy_meV_per_magnetic_atom": -7.8}, {"order": "spins opposed in all of the Gd1–Gd3 pairs at 3.57 Å, none of the Gd2–Gd3 pairs at 3.62 Å and none of the Gd3–Gd3 pairs at 3.94 Å", "energy_meV_per_magnetic_atom": -5.7}, {"order": "parallel spins", "energy_meV_per_magnetic_atom": 0}]}, "structure": {"origin_choice": 2, "cell": {"a": 4.422, "b": 14.172, "c": 7.597}, "sites": [["Gd", "2a", 0.25, 0.25, 0.2029], ["Gd", "2b", 0.25, 0.75, 0.2105], ["Gd", "4e", 0.25, 0.0019, 0.2852], ["Pd", "4e", 0.25, 0.1411, 0.5759], ["Pd", "4e", 0.25, 0.5961, 0.9181], ["Ge", "4e", 0.25, 0.1058, 0.9079], ["Ge", "4e", 0.25, 0.6542, 0.5902]], "relaxed_in": "r²SCAN", "starting_structure": "a calculated one from the Open Quantum Materials Database"}, "ground_state": {"method": "r²SCAN", "program": "dft", "energy_above_hull_meV_per_atom": 0}, "notes_on_the_results": {"notes": ["By their coarse meshes of k-points, the list's energies can be several meV off.", "The magnetic order is undecided, since the lowest states are too close to rank with confidence. One of them has a net moment of 1.8 μB per formula unit, and the values are for another. Spins are parallel out to 3.57 Å, and opposed in all of the Gd2–Gd3 pairs at 3.62 Å and in none of the Gd1–Gd2 pairs at 3.84 Å.", "This is the lowest state found from 59 collinear starts. The list's distances and energies, per Gd, are from rougher runs with fewer k-points, on the structure relaxed from parallel spins. With the full k-points, and relaxed only where that promised a gain, this state lies 11.7 meV per Gd below parallel spins. Relaxing this order promised next to no gain, so its structure is the one to which the parallel start relaxed. The list leaves out further states, from −7.6 up."]}}